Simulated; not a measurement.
{"formula": "Ag2InAsS4", "space_group": "P1", "property": "piezoelectric response", "method": {"name": "r²SCAN, from the Berry phases and stresses of strained cells, the Born charges and the vibrations at Γ, at 0 K", "program": "dft", "known_error": "In our tests of r²SCAN on three crystals like wurtzite, d₃₃ was 2 to 20% from the measured one, and a soft crystal's coefficients, or those whose electrons' and atoms' parts largely cancel, can be much further off."}, "notes": ["The coefficients are the independent ones of one domain, in Voigt's notation, with x along a and y in the plane of a and b. e is for a held strain, and d for a free crystal. Both change sign in the inverted crystal.", "The remaining notes are on the crystal's structure and ground state.", "r²SCAN puts Cu's and Ag's filled d levels too high, so such a compound's gap is typically 0.6 to 1.1 eV too narrow, and can close."], "caution": "The crystal's structure or ground state is in some doubt; see the notes after the results.", "structure": {"cell": {"a": 4.104, "b": 6.75, "c": 6.445, "alpha": 82.16, "beta": 72.65, "gamma": 92.71}, "sites": [["Ag", "1a", 0, 0, 0], ["Ag", "1a", 0.2006, 0.7935, 0.5744], ["In", "1a", 0.501, 0.4928, 0.0589], ["As", "1a", 0.7913, 0.2636, 0.5277], ["S", "1a", 0.2399, 0.1362, 0.2927], ["S", "1a", 0.5733, 0.8304, 0.8388], ["S", "1a", 0.8697, 0.5737, 0.3101], ["S", "1a", 1.0244, 0.3683, 0.7815]], "relaxed_in": "r²SCAN", "starting_structure": "a calculated one from the Alexandria database"}, "values": {"largest_longitudinal_e_C_per_m2": 1.69, "largest_longitudinal_d_pC_per_N": 91.3, "largest_shear_d_pC_per_N": 155, "size_of_hydrostatic_d_pC_per_N": 16.4, "largest_longitudinal_g_mV_m_per_N": 268, "largest_thickness_coupling_k2_percent": 23.6, "largest_shear_thickness_coupling_k2_percent": 42.2, "largest_clamped_film_e31f_C_per_m2": 1.72, "largest_harvesting_figure_GPa": 13.0, "e_C_per_m2": {"e11": 0.93, "e12": -0.04, "e13": 0.28, "e14": 0.26, "e15": 0.48, "e16": 0.16, "e21": 0.46, "e22": 0.7, "e23": 0.46, "e24": -0.34, "e25": 0.15, "e26": 0.01, "e31": 0.66, "e32": -0.25, "e33": -0.01, "e34": 0.34, "e35": 0.6, "e36": 0.07}, "d_pC_per_N": {"d11": 41.6, "d12": -32.0, "d13": -1.0, "d14": 41.6, "d15": 68.6, "d16": 30.4, "d21": 1.3, "d22": 12.3, "d23": 0.3, "d24": -21.1, "d25": -3.2, "d26": -5.0, "d31": 39.3, "d32": -34.8, "d33": -3.4, "d34": 49.1, "d35": 80.8, "d36": 29.1}}, "ground_state": {"method": "r²SCAN", "program": "dft", "energy_above_hull_meV_per_atom": 67, "magnetic_order": "none"}, "notes_on_the_results": {"notes": ["Elastic constants, with the atoms free and no field: C₁₁ = 46.3, C₁₂ = 30.0, C₁₃ = 24.7, C₂₂ = 62.0, C₂₃ = 34.0, C₃₃ = 78.9, C₄₄ = 18.9, C₅₅ = 14.9 and C₆₆ = 14.4 GPa, among others.", "The longitudinal e is largest in size along (x, y, z) = (0.81, 0.23, 0.55), at +1.69 C/m². Of that, −0.32 comes from the electrons with the atoms held, and +2.01 from the atoms' shifts.", "A plate's most nearly longitudinal thickness vibration has a coupling k² of up to 23.6%, with the plate's normal along (x, y, z) = (0.88, 0.21, 0.43). Along it, the static permittivity with the cell held is 19.3, and the stiffness against stretching is 51 GPa. A shear thickness vibration's k² is up to 42.2%, with the normal along (x, y, z) = (0.47, −0.43, 0.77). Its motion is along (x, y, z) = (0.51, 0.85, 0.16), with an e of 0.98 C/m² in size and a stiffness at zero field of 8.1 GPa. The static permittivity along that normal is 18.5.", "In a film that its substrate holds in the plane, the transverse coefficient e₃₁,f, which is the charge on its faces for a stretch in the plane, is up to 1.72 C/m² in size, with the film's normal along (x, y, z) = (0.88, −0.14, 0.45). With that normal, e₃₁,f is −1.72 C/m² for a stretch along (x, y, z) = (0.40, 0.72, −0.57), against −0.89 for one across that. Of the −1.72, +0.60 comes from the electrons with the atoms held, and −2.32 from the atoms' shifts. The harvesting figure e₃₁,f²/ε is up to 13.0 GPa, with the normal along (x, y, z) = (0.92, −0.11, 0.38), where e₃₁,f is 1.71 C/m² in size and the film's relative permittivity is 25.2.", "In size, the largest longitudinal d is 91.3 pC/N, along (x, y, z) = (0.80, 0.17, 0.57). The largest voltage coefficient g of a plate with electrodes on its faces, which is d over the free crystal's permittivity, both along its normal, is 268 mV m/N, along (x, y, z) = (0.85, 0.22, 0.48). The largest shear coefficient of any cut is 155 pC/N in size, with the field along (x, y, z) = (0.55, −0.36, 0.75), and the shear in a plane that contains the field. The hydrostatic coefficient, which is the polarisation that an equal pressure on all sides gives, is 16.4 pC/N in size.", "The remaining notes are on the crystal's structure and ground state.", "The crystal's relaxation moved far from the starting structure."]}, "run_times": {"this_property": ["r²SCAN DFPT Γ-point phonons, permittivity and Born charges with their ground state (8 atoms, 160 k-points, further k-points of its own for the field's response): 3.1 min on 16 vCPUs (Intel Xeon).", "r²SCAN single point with Berry-phase polarisation, 13 runs (8 atoms, 200 k-points): 40 to 57 s each on 4 vCPUs (Intel Xeon), summing to 10 min.", "Together these used 91 vCPU-minutes."]}}